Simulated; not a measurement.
{"formula": "Sc3PdAu2In3", "space_group": "P-62m", "property": "electric field gradients and quadrupole couplings", "method": {"name": "r²SCAN", "program": "our DFT code", "known_error": "These runs use's own PAW data, which differ from the ground state's."}, "notes": ["The gradients are for atoms at rest. Vzz is the tensor's principal value of largest size. A coupling is the size of eQVzz/h, for the isotope's tabulated quadrupole moment Q (Stone, IAEA, INDC(NDS)-0833, 2021).", "Spin–orbit coupling is left out, which can move the gradients at and beside Au and In. In our tests it moved some heavy elements' by next to nothing, and Bi's in Bi₂Se₃ by over half."], "caution": "Some of these results are doubtful; see the notes after them.", "structure": {"cell": {"a": 7.681, "c": 3.505}, "sites": [["Sc", "3f", 0.3947, 0, 0], ["Pd", "1a", 0, 0, 0], ["Au", "2d", "1/3", "2/3", 0.5], ["In", "3g", 0.7304, 0, 0.5]], "relaxed_in": "r²SCAN", "starting_structure": "a calculated one from the Open Quantum Materials Database"}, "values": {"sites": {"Sc": {"Vzz_1e21_V_per_m2": -0.91, "asymmetry": 0.77, "isotope": "45Sc", "quadrupole_coupling_size_MHz": 4.83, "highest_NQR_line_MHz": 0.97}, "Pd": {"Vzz_1e21_V_per_m2": 7.34, "asymmetry": 0.0, "isotope": "105Pd", "quadrupole_coupling_size_MHz": 117, "highest_NQR_line_MHz": 35.1}, "Au": {"Vzz_1e21_V_per_m2": 25.6, "asymmetry": 0.0, "Vzz_axis": "along c", "isotope": "197Au", "quadrupole_coupling_size_MHz": 339, "highest_NQR_line_MHz": 169}, "In": {"Vzz_1e21_V_per_m2": 4.91, "asymmetry": 0.05, "isotope": "115In", "quadrupole_coupling_size_MHz": 91.7, "highest_NQR_line_MHz": 15.3}}}, "ground_state": {"method": "r²SCAN", "program": "our DFT code", "energy_above_hull_meV_per_atom": 0, "magnetic_order": "none"}, "notes_on_the_results": {"notes": ["By Löwdin's projections in our DFT code, Au's d orbitals hold 9.56 electrons, and dxy + dx²−y² − (dxz + dyz)/2 − dz² is −0.05, with z along the axis of Vzz. These counts move charge from anions to cations, so they compare only between sites with like neighbours, and to about 0.03 electron. A positive imbalance makes Vzz more positive, but uneven p orbitals, which aren't counted, often outweigh it.", "The gradient at Pd is what is left of large parts that cancel. In our repeats of gradients over 0.3 × 10²¹ V/m² that passed our other checks, our DFT code's and VASP's sizes differed by over a quarter at 3 of 36 sites of Pd.", "The gradient at Au is less sure than the known error says. Those of linear gold(I) were 11 to 38% too small, and those of square-planar gold(III) up to 1.9 mm/s off, most of all where the measured one is near zero.", "At Sc, Pd and In, a coarser mesh of k-points may change the gradient by up to a quarter, or by 0.04 × 10²¹ V/m² where it is small."]}, "run_times": {"this_property": ["Our DFT code, r²SCAN single point with electric field gradients (9 atoms, 2,783 k-points): 3.0 min on 4 vCPUs (Intel Xeon).", "Our DFT code, r²SCAN single point with electric field gradients on a coarser k-mesh as a check (9 atoms, 1,458 k-points): 78 s on 4 vCPUs (Intel Xeon).", "Our DFT code, r²SCAN single point (9 atoms, 686 k-points): 40 s on 4 vCPUs (AMD EPYC).", "Together these used 20 vCPU-minutes."]}}